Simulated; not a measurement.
{"formula": "LaZrS3", "space_group": "Cmcm", "property": "orbital make-up of the electronic states", "method": {"name": "r²SCAN, with Löwdin's projections of the states", "program": "our DFT code", "known_error": "In our tests on 61 crystals, our DFT code and VASP agreed within 0.05 eV on a centre and 1 point on a share nine times in ten, but another choice of orbitals often changes a share by 10 to 60% of itself, and typically moves a centre by 0.1 eV, or by 0.3 for an early metal's d and 0.7 for a metal's p."}, "notes": ["Our DFT code projects the states on free atoms' orbitals, made orthogonal by Löwdin's method, and our own script averages over energy, so counts and shares are approximate.", "A shell's centre is the mean energy of the middle 80% of its filled states, over all its element's atoms, and its marks are the means around their 10% and 90% points. Its count includes its share of the bonds, so a formally empty shell has one too.", "Energies are from the Fermi level, and states are counted down to −12 eV, or −17 for La 5d, Zr 4d and S 3p. A shell may have gaps between its marks, so its centre is a mean and needn't be a level. Weight in a distant band can pull a mark far out, and the centre too.", "Densities of states are of both spins, and are converged to about 5%, except beside narrow peaks and in dips. Those at the Fermi level are averaged over about 0.1 eV, so beside a steep edge they take in its tail.", "The rest of the states lies in shells that aren't named, such as most elements' outer s, or in no orbital, as between the atoms. Most metals' empty p shells aren't projected on, so their neighbours' counts and shares take in part of that weight.", "The d shell of La is wide enough to take in part of the neighbours' states, so its weight in the filled states and at the Fermi level can be too high.", "The f shell of La is empty in the free atom, so its count is mixed in from other states, and its weight in the filled states and at the Fermi level depends much on the projection."], "values": {"filled_shells": {"La 5d": {"electrons_per_atom": 1.8, "centre_eV": null, "lower_mark_eV": null, "upper_mark_eV": -1.9}, "La 4f": {"electrons_per_atom": 0.2, "centre_eV": -2.95, "lower_mark_eV": -5.1, "upper_mark_eV": -0.2}, "Zr 4d": {"electrons_per_atom": 2.7, "centre_eV": null, "lower_mark_eV": null, "upper_mark_eV": -0.4}, "S 3p": {"electrons_per_atom": 4.6, "centre_eV": -4.44, "lower_mark_eV": -5.9, "upper_mark_eV": -3.1}}, "states_at_the_fermi_level_per_eV_per_atom": 0.29, "mean_states_per_eV_per_atom_in_ranges_from_the_fermi_level": {"−1.5 to 0 eV": 0.13, "−0.3 to 0 eV": 0.26, "0 to 0.3 eV": 0.51, "0 to 1.5 eV": 0.9}, "shares_at_the_fermi_level_percent": {"Zr 4d": 63, "La 5d": 13, "S 3p": 9, "La 4f": 8, "the rest": 6}, "states_at_the_fermi_level_per_eV_per_atom_of_its_element": {"La 5d": 0.2, "La 4f": 0.12, "Zr 4d": 0.93, "S 3p": 0.046}}, "structure": {"cell": {"a": 3.822, "b": 12.279, "c": 9.485}, "sites": [["La", "4c", 0, 0.2483, 0.25], ["Zr", "4a", 0, 0, 0], ["S", "4c", 0, 0.9279, 0.25], ["S", "8f", 0, 0.3615, 0.5592]], "relaxed_in": "r²SCAN", "starting_structure": "a calculated one from the Open Quantum Materials Database"}, "ground_state": {"method": "r²SCAN", "program": "our DFT code", "energy_above_hull_meV_per_atom": 28, "magnetic_order": "none"}, "notes_on_the_results": {"notes": ["Part of La 5d lies far down, among the s bands, which pull its lower mark down to −13.1 eV, and can pull its centre too, which comes out at −5.29 eV, so neither is given as a value.", "Part of Zr 4d lies far down, among the s bands, which pull its lower mark down to −10.4 eV, and can pull its centre too, which comes out at −4.35 eV, so neither is given as a value.", "Within 1.5 eV of the Fermi level the density of states, per eV and atom and averaged over about 0.1 eV, is highest (2.90) at the upper end of that range. Within 1.5 eV of the Fermi level it is lowest (0.022) at the lower end of that range."]}, "run_times": {"this_property": ["Our DFT code, r²SCAN single point with density of states (10 atoms, 400 k-points, 2,268-point k-mesh for the density of states): 30 s on 16 vCPUs (AMD EPYC)."]}}